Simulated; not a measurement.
{"formula": "CaAg2SiSe4", "space_group": "I222", "property": "a calculation that gave no result", "of": {"calculation": "band gap's change with temperature"}, "method": {"name": "the non-adiabatic theory of Allen, Heine and Cardona, with r²SCAN's electrons and harmonic phonons from displaced atoms in a supercell", "program": "VASP 6.6.1, and our DFT code for the ground state and the response to a field"}, "notes": ["The remaining notes are on the crystal's structure and ground state.", "r²SCAN+rVV10 puts Cu's and Ag's filled d levels too high, so such a compound's gap is typically 0.6 to 1.1 eV too narrow, and can close."], "caution": "Some of these results are doubtful; see the notes after them.", "structure": {"cell": {"a": 7.099, "b": 7.331, "c": 7.322}, "sites": [["Ag", "4g", 0, 0.2983, 0], ["Ca", "2b", 0.5, 0, 0], ["Si", "2c", 0, 0, 0.5], ["Se", "8k", 0.1851, 0.1773, 0.318]], "relaxed_in": "r²SCAN+rVV10", "starting_structure": "a calculated one, made by putting other elements into a structure from the Materials Project or the Crystallography Open Database and relaxing it with the learned potential PET-OMat"}, "ground_state": {"method": "r²SCAN+rVV10", "program": "our DFT code", "energy_above_hull_meV_per_atom": 42, "magnetic_order": "none"}, "notes_on_the_results": {"notes": ["In r²SCAN it has an imaginary phonon, of 5i meV, away from Γ, so there are no harmonic vibrations to average over. So soft a mode depends on the functional and the meshes, and needn't mean that the crystal distorts. That phonon's wave vector is (0, 1, 0), in the reciprocal axes of the cell that is given.", "The vibrations are calculated without rVV10, in the cell that was relaxed with it, so this may come from the calculation and not from the crystal.", "The gap is narrower than any on which the supercell's one wave vector has been tested, so that may screen the vibrations wrongly."]}, "run_times": {"this_calculation": ["Our DFT code, r²SCAN single point (8 atoms, 108 k-points): 10 s on 4 vCPUs (AMD EPYC).", "Our DFT code, r²SCAN DFPT permittivity and Born charges with their ground state (8 atoms, 108 k-points, 500-point k-mesh for the density and further k-points of its own for the field's response): 6.2 min on 4 vCPUs (Intel Xeon Platinum 8259CL).", "The learned potential PET-OMAD, relaxation, and quasi-harmonic phonons in supercells (8-atom unit cell): 82 s on 4 vCPUs (AMD EPYC).", "The learned potential PET-MAD, relaxation, and quasi-harmonic phonons in supercells (8-atom unit cell): 1.8 min on 4 vCPUs (AMD EPYC)."]}}